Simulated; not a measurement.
{"formula": "Sc2Mn3Ge", "space_group": "Ama2", "property": "plasma frequency and Fermi velocity", "method": {"name": "r²SCAN", "program": "The DFT code and BoltzTraP2 26.3.1", "known_error": "In our tests on 28 metals, its plasma frequencies missed the measured ones by 13% in the median and were mostly too high, most of all in the magnets Fe and FeSn, at 1.7 and 2.6 times the measured."}, "notes": ["BoltzTraP2 interpolated the bands from 4246 irreducible k-points. The sums over the Fermi surface are at 300 K, without spin–orbit coupling. The plasma frequency is Drude's, unscreened. All electrons are taken to have one mean free path λ, which isn't calculated. Correlations that make electrons heavier are left out.", "These are the figures of the magnetic order that is given, and can change much with that order.", "The remaining notes are on the crystal's structure and ground state.", "r²SCAN can give a metal moments that are too large, or that the real one lacks, and can choose the wrong order.", "r²SCAN's large moments on Mn made several metals' volumes over 5% too large in our tests."], "caution": "The crystal's structure or ground state is in some doubt; see the notes after the results.", "values": {"plasma_frequency_eV": 0.87, "rms_fermi_velocity_1e5_m_per_s": 0.98, "resistivity_times_mean_free_path_1e-16_ohm_m2": 71.8, "lowest_plasma_frequency_eV": 0.46, "highest_plasma_frequency_eV": 1.23, "resistivity_times_mean_free_path_along_best_axis_1e-16_ohm_m2": 39.3, "resistivity_times_mean_free_path_along_worst_axis_1e-16_ohm_m2": 201}, "structure": {"cell": {"a": 8.376, "b": 9.153, "c": 5.252}, "sites": [["Sc", "8c", 0.0644, 0.1701, 0], ["Mn", "4b", 0.25, 0.1715, 0.4925], ["Mn", "4b", 0.25, 0.413, 0.7153], ["Mn", "4b", 0.25, 0.4171, 0.2308], ["Ge", "4a", 0, 0, 0.4631]], "relaxed_in": "r²SCAN", "starting_structure": "a calculated one from the Alexandria database"}, "ground_state": {"method": "r²SCAN", "program": "dft", "energy_above_hull_meV_per_atom": 66, "magnetic_order": "antiferromagnetic"}, "notes_on_the_results": {"notes": ["The plasma frequency is 1.23 eV along a, 0.72 along c and 0.46 along b, with a root mean square of 0.87. On their own k-mesh, these sums have 0.50 states per eV and atom at the Fermi level.", "The resistivity times λ is 39.3 × 10⁻¹⁶ Ω m² along a, 87.9 along c and 201 along b, with a harmonic mean of 71.8.", "The remaining notes are on the crystal's structure and ground state.", "The crystal's relaxation began in space group P6_3/mmc with 12 atoms in the primitive cell, and didn't keep that symmetry.", "A non-collinear magnetic order, of which none was calculated, is likely to be lower.", "Against the structure on which the magnetic orders were first compared, the lowest one's relaxation strains the crystal by up to 2.5% and shifts atoms by up to 0.11 Å."]}, "run_times": {"this_property": ["r²SCAN single point with band energies, 27 runs (24 atoms, 300 k-points, spin-polarised): from 3.0 min (bands at 45 k-points) to 14 min (bands at 354 k-points) on 16 vCPUs (Intel Xeon), summing to 3.7 h.", "BoltzTraP2, band interpolation and Boltzmann transport, 5 runs (24 atoms, 24 bands): from 4 s (45 irreducible k-points) to 18 s (1,632 irreducible k-points) on 4 vCPUs, summing to 37 s.", "BoltzTraP2, band interpolation and Boltzmann transport (24 atoms, 24 bands, 4,246 irreducible k-points): 2.2 min on 32 vCPUs (AMD EPYC).", "Together these used 61 vCPU-hours."]}}